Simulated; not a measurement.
{"formula": "ZnInGaO4", "space_group": "R3m", "property": "point defect", "of": {"defect": "La on In's site"}, "method": {"name": "HSE06 supercell at one k-point, with the atoms relaxed from where r²SCAN left them after a search in PBEsol, and corrected for its size, with r²SCAN's changes of energy in a larger supercell of 175 atoms", "program": "VASP 6.6.1, with our DFT code for the band gap and the permittivities, and pydefect 0.10.1 for the correction", "known_error": "This sort of defect wasn't checked systematically, but donors' levels deeper than 0.1 eV were 0.3 eV from measured ones on average, and anion vacancies' 0.5 eV; those tests had no larger supercell and no relaxation in the hybrid. This method failed a later check on impurities of many sorts, though it would have passed without the cases in Ge. It missed 11 of 52 measured levels, and we allowed at most a fifth. With each missed one put at a band edge, it was off by 17% of the gap on average, and a guess of mid-gap by 24%. That leaves out 54 more, which it hadn't settled or hadn't been run for. Of the 33 in hosts other than Ge it missed 2, and was off by 9%, against that guess's 24%."}, "notes": ["Charges from +2 to −2 were calculated, in a supercell of 63 atoms whose images lie 9.9 Å apart. There, at one mean-value k-point, away from Γ, VASP relaxed 25 defect structures with PBEsol, and then, with r²SCAN, the best at each charge that the defect held. A relaxation stops, often at its first step in the second functional, once it is predicted to gain under 4 meV more in the first or 8 meV in the second, and that gain is counted. One that runs out of steps may have up to 50 meV left. The size correction (after Kumagai and Oba) uses a static permittivity of 9.4 to 13.0 by axis.", "An electron that might trap itself beside it wasn't sought.", "The remaining notes are on the crystal's structure and ground state.", "The gap of an oxide of Zn, Cd, In or tetravalent Sn in r²SCAN is often half the real one."], "caution": "Some of these results are doubtful; see the notes after them.", "structure": {"cell": {"a": 3.311, "c": 25.764}, "sites": [["Zn", "3a", 0, 0, 0], ["In", "3a", 0, 0, 0.2157], ["Ga", "3a", 0, 0, 0.4316], ["O", "3a", 0, 0, 0.0977], ["O", "3a", 0, 0, 0.3553], ["O", "3a", 0, 0, 0.5074], ["O", "3a", 0, 0, 0.9235]], "relaxed_in": "r²SCAN", "starting_structure": "a calculated one from the Materials Project"}, "values": {"stable_charges": null, "transition_levels": null}, "ground_state": {"method": "r²SCAN", "program": "our DFT code", "energy_above_hull_meV_per_atom": 22, "magnetic_order": "none"}, "notes_on_the_results": {"notes": ["VASP then relaxed the perfect cell and three of the defect's structures in HSE06, on the same lattice. The perfect cell's atoms moved by up to 0.02 Å, which gained 0.02 eV, and the defect's structures were given the same moves beforehand. The valence-band top is the perfect cell's highest level, moved by r²SCAN's step from its k-point to the true top. The gap of 3.03 eV is HSE06's by our DFT code on r²SCAN's structure, plus the 0.02 eV by which relaxing widened it at the cell's k-point.", "With r²SCAN, VASP also relaxed the states that are stable or nearly so in a larger supercell, of 175 atoms whose images lie 12.8 Å apart, and corrected them likewise. That changed their energies by −0.03 eV at +1 and −0.10 eV at 0. HSE06 wasn't run in that cell, and its energies at those charges are given the same changes.", "Its levels in HSE06 aren't settled, since the study in r²SCAN, with self-interaction taken out, traps a hole on it, and the hybrid binds it less than that study does, and by under 0.6 eV if at all, starting from a structure from that study.", "Counting from the valence-band top, the study from r²SCAN's energies, in HSE06's gap of 3.01 eV on r²SCAN's structure, has (+1/0) at 0.34 eV. That study's energy at a charge of +1 isn't plain r²SCAN's, whose self-interaction tends to spread a carrier. The trapped hole's energy is taken from its orbital, as calculated in the same structure without that carrier. Not all of that study's levels are settled.", "These further numbers aren't settled. By HSE06's own states, at +2, +1 and 0, (+1/0) lies 0.02 eV above the valence-band top. The energy of so spread a hole depends on the cell. At its one k-point, the perfect crystal's highest filled level lies 0.14 eV below the valence-band top, and the hole gains up to 0.18 eV by exchange with itself.", "This defect has settled charges or levels only in r²SCAN, so no other functional confirms them.", "Across a series of dopants on In's site in this crystal, r²SCAN, HSE06 and DD-RSH-CAM only partly agree on the trend of the levels that all three give as values. Among 10 dopants, 23 pairs of those levels have the same charges and lie at least 5% of the gap apart in some functional, and all three put 18 of these pairs in the same order. That leaves out any level that one of them doesn't settle, on which they may agree less. On whether a dopant can turn positive, negative, both or neither anywhere in the gap, they agree for 10 of the 11 whose stable charges all three give."]}, "run_times": {"this_property": ["Our DFT code, r²SCAN single point (7 atoms, 121 k-points): 4 s on 4 vCPUs (AMD EPYC).", "Our DFT code, HSE06 single point with band energies (7 atoms, 121 k-points, bands at 3 k-points): 31 s on 16 vCPUs (AMD EPYC).", "Our DFT code, r²SCAN single point with band energies (7 atoms, 432 k-points, bands at 4 k-points): 5 s on 4 vCPUs (AMD EPYC).", "Our DFT code, r²SCAN DFPT Γ-point phonons, permittivity and Born charges with their ground state (7 atoms, 256 k-points, further k-points of its own for the field's response): 15 s on 16 vCPUs (AMD EPYC).", "pydefect, finite-size charge corrections, 30 runs: 2 to 4 s each on 4 vCPUs, summing to 64 s.", "Its runs, timed or not, include those on the perfect crystal, and the semilocal search for the defect's structures."]}}